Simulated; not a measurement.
{"formula": "Y4Bi2N", "space_group": "I4/mmm", "property": "optical response and colour of a metal", "method": {"name": "r²SCAN+rVV10", "program": "dft", "known_error": "In our tests on 21 metals, its reflectance near 633 nm missed the measured one by 4 percentage points in the median, but by 19 to 28 in copper, TiN and AuAl₂, and in an earlier test by 38 in VN."}, "notes": ["The spectrum is that of independent particles, without local fields or spin–orbit coupling. The free electrons' damping isn't calculated, but taken as 0.1 eV. The transitions between bands are smeared by 0.1 eV, and their lifetimes, which would smooth peaks and dips, are left out.", "A reflectance is a flat surface's at normal incidence, and the colour is that of its mirror reflection in daylight. They and ε are means over polarisations. The film is free-standing and has that mean ε, and the sunlight is AM1.5G. The sphere is far smaller than the wavelength, and a value for a range is a mean over photon energy. The dip is the lowest clear local minimum from 390 to 750 nm, and its place is only rough.", "These are the figures of the magnetic order that is given, and can change much with that order. The plasma energy and colour can be far off if the moments are false.", "The lowest plasmon is taken as the first energy at which ε₁ rises through zero with an ε₂ under 2, or under 5 if that zero is sharp. The strongest peak of energy loss can lie far higher. Over 8 eV ε₁ often grazes zero, so the plasmon can be many eV wide, and another zero could have counted. Its energy hasn't been tested against measurement."], "caution": "The crystal's structure or ground state is in some doubt; see the notes after the results.", "structure": {"cell": {"a": 4.664, "c": 16.217}, "sites": [["Y", "4c", 0, 0.5, 0], ["Y", "4e", 0, 0, 0.1603], ["Bi", "4e", 0, 0, 0.3554], ["N", "2a", 0, 0, 0]], "relaxed_in": "r²SCAN+rVV10", "starting_structure": "a calculated one from the Alexandria database"}, "values": {"unscreened_plasma_energy_of_free_electrons_eV": 3.24, "least_unscreened_plasma_energy_over_polarisations_eV": 2.77, "polarisation_of_plasmon_and_onset": "across c", "lowest_plasmon_eV": 12.4, "interband_onset_eV": null, "reflectance_percent": {"450 nm": 35, "550 nm": 26, "633 nm": 26, "650 nm": 28}, "permittivity_at_633_nm": {"ε1": 2.6, "ε2": 5.6}, "dip_in_reflectance": {"wavelength_nm": 600, "reflectance_percent": 24}, "interband_ε2": {"0.5 eV": 46, "0.75 eV": 28, "1 eV": 18, "1.25 eV": 13, "1.5 eV": 10, "2 eV": 5.4, "3 eV": 12, "5 eV": 11}, "colour_CIELAB": {"L*": 59, "a*": 2, "b*": -12, "C*": 12}, "sunlight_absorbed_by_an_opaque_piece_percent": 55, "daylight_through_a_10_nm_film_percent": 55, "width_of_hyperbolic_range_eV": 0.0, "absorption_of_a_small_sphere_in_water_um2_per_um3": {"400 to 700 nm": 14, "700 to 1350 nm": 12}, "mean_interband_ε2_from_800_to_2500_nm": 21}, "ground_state": {"method": "r²SCAN+rVV10", "program": "dft", "energy_above_hull_meV_per_atom": 103, "magnetic_order": "ferromagnetic", "kind_of_order_is_decided_in_this_method": false}, "notes_on_the_results": {"notes": ["The free electrons' plasma energy is 3.24 eV (3.4 across c and 2.8 along c). The plasmon is given for light polarised across c, where the crystal conducts best. That polarisation's ε₁ first rises through zero at 1.85 eV, but with an ε₂ of 4.4 that is too damped to count as a plasmon. With such a loss a zero counts only if its width is under a fifth of its energy, and this one's width is 0.44 eV. The lowest zero that is sharp, or has little loss, is the plasmon at 12.40 eV.", "Up to 8 eV, the mean ε₂ of the transitions between bands has local peaks of 12 at 3.0 eV and 12 at 4.7 eV. For light polarised across c, the ε₂ of the transitions between bands is already over 1 at 0.3 eV, the lowest energy that is looked at, so no onset is given. A clear window, in which it stays under 1 just above the plasmon, is looked for only where the plasmon lies under 5 eV.", "At 633 nm, depending on the polarisation, it reflects 23% across c and 32% along c, a contrast of 9 points.", "Between 0.5 and 5 eV, a small sphere of it in water absorbs with its most prominent peak at 1.76 eV, where its cross-section for each volume is 28 μm² per μm³ and ε is −2.0 + 4.8i for the polarisation that absorbs most. By 5 eV that cross-section has risen further, to 45. The sphere's plasmon needs ε₁ near −3.5 and a small ε₂.", "From 0.98 eV to 1.84 eV, ε₁ is negative for one polarisation and positive for another, and that is the widest of several such stretches. But to count as hyperbolic it has to be larger in size than ε₂ in both, and no such range is 0.05 eV wide. Within that stretch it comes nearest at 1.75 eV, where ε is −2.3 + 5.0i across c and 4.2 + 9.4i along c.", "The remaining notes are on the crystal's structure and ground state.", "The magnetic order is undecided, since the lowest states are too close to rank with confidence. DFT often gives a metal weak moments that the real one lacks, so this one's may not be real."]}, "run_times": {"this_property": ["r²SCAN+rVV10 single point with independent-particle optics (7 atoms, 512 k-points, 114 bands, k·p interpolation between the k-points, spin-polarised): 51 s on 16 vCPUs (AMD EPYC)."]}}